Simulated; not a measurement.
{"formula": "Ba2AuIn", "space_group": "P2_1/m", "property": "electric field gradients and quadrupole couplings", "method": {"name": "r²SCAN", "program": "dft", "known_error": "These runs use's own PAW data, which differ from the ground state's."}, "notes": ["The gradients are for atoms at rest. Vzz is the tensor's principal value of largest size. A coupling is the size of eQVzz/h, for the isotope's tabulated quadrupole moment Q (Stone, IAEA, INDC(NDS)-0833, 2021). A site's number counts its element's sites in the structure's order.", "Spin–orbit coupling is left out, which can move the gradients at and beside Au and In. In our tests it moved some heavy elements' by next to nothing, and Bi's in Bi₂Se₃ by over half."], "caution": "Some of these results are doubtful; see the notes after them.", "values": {"sites": {"Ba1": {"Vzz_1e21_V_per_m2": -4.81, "asymmetry": 0.33, "isotope": "137Ba", "quadrupole_coupling_size_MHz": 27.4, "highest_NQR_line_MHz": 14.0}, "Ba2": {"Vzz_1e21_V_per_m2": -2.36, "asymmetry": 0.36, "isotope": "137Ba", "quadrupole_coupling_size_MHz": 13.5, "highest_NQR_line_MHz": 6.88}, "Au": {"Vzz_1e21_V_per_m2": -42.1, "asymmetry": 0.22, "Vzz_axis": "along b", "isotope": "197Au", "quadrupole_coupling_size_MHz": 557, "highest_NQR_line_MHz": 281}, "In": {"Vzz_1e21_V_per_m2": 5.77, "asymmetry": 0.11, "isotope": "115In", "quadrupole_coupling_size_MHz": 108, "highest_NQR_line_MHz": 17.9}}}, "structure": {"cell": {"a": 6.37, "b": 5.079, "c": 9.548, "beta": 103.32}, "sites": [["Ba", "2e", 0.2148, 0.25, 0.4396], ["Ba", "2e", 0.7219, 0.25, 0.9195], ["Au", "2e", 0.1677, 0.25, 0.7826], ["In", "2e", 0.6663, 0.25, 0.2722]], "relaxed_in": "r²SCAN", "starting_structure": "a calculated one from the Alexandria database"}, "ground_state": {"method": "r²SCAN", "program": "dft", "energy_above_hull_meV_per_atom": 61, "magnetic_order": "none"}, "notes_on_the_results": {"notes": ["By Löwdin's projections in the DFT code, Au's d orbitals hold 9.69 electrons, and dxy + dx²−y² − (dxz + dyz)/2 − dz² is +0.04, with z along the axis of Vzz. These counts move charge from anions to cations, so they compare only between sites with like neighbours, and to about 0.03 electron. A positive imbalance makes Vzz more positive, but uneven p orbitals, which aren't counted, often outweigh it.", "The gradient at Au is less sure than the known error says. Those of linear gold(I) were 11 to 38% too small, and those of square-planar gold(III) up to 1.9 mm/s off, most of all where the measured one is near zero.", "At Ba1, Ba2 and In, a coarser mesh of k-points may change the gradient by up to a quarter, or by 0.04 × 10²¹ V/m² where it is small."]}, "run_times": {"this_property": ["r²SCAN single point with electric field gradients (8 atoms, 1,386 k-points): 40 s on 16 vCPUs (Intel Xeon).", "r²SCAN single point with electric field gradients on a coarser k-mesh as a check (8 atoms, 630 k-points): 51 s on 4 vCPUs (Intel Xeon).", "r²SCAN single point (8 atoms, 280 k-points): 24 s on 16 vCPUs (Intel Xeon).", "Together these used 20 vCPU-minutes."]}}